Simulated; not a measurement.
{"property": "hyperfine couplings of a paramagnetic defect, as ESR and ENDOR would see them", "host": "α-quartz SiO₂", "formula": "SiO2", "defect": "B on a site of Si next to Ge on a site of Si", "symbol": "B_Si–Ge_Si", "charge": 0, "spin_S": "1/2", "method": "Every coupling is calculated by DFT, and not measured, in the plane-wave PAW program VASP 6.6.1 (a patched build), with the tensors as in Szász, Hornos, Marsman and Gali (Phys. Rev. B 88, 075202). Each is under its method's name: the screened hybrid HSE06; DD-PBE0, an unscreened hybrid with a share of 1/ε∞ = 0.417 of exact exchange (with ε∞ from r²SCAN in our DFT code); the meta-GGA r²SCAN; or the GGA PBEsol. With less exact exchange a trapped carrier tends to spread further. The cell has 144 sites, on r²SCAN's lattice from our DFT code, with the Γ point alone, a cutoff of 400 eV and the PAW files B, Ge_d_GW, O and Si_GW. The starting structure and the spin came from an earlier search over sites, shapes and spins, in r²SCAN and HSE06 in our DFT code. HSE06 relaxed it at that spin, aiming at forces under 0.05 eV/Å. Each method was then made self-consistent at that one structure and spin, from HSE06's orbitals. The contact term includes VASP's perturbative term for the core's polarisation at B and O, which VASP finds with a GGA's potential in every method. It leaves out the frozen core's polarisation at Ge and Si. The calculation is scalar-relativistic, with no spin–orbit coupling, and so has no g shift and no orbital term. It has no vibrations either. Nuclear spins, moments and abundances are from EasySpin's table, after Stone (IAEA INDC(NDS)-0658 and 0650).", "lab_check": "For nuclei other than transition-metal guests' own, the method passed its check against 73 measured couplings of 45 centres: HSE06's median error in a coupling's size was 7%, with 65 within 30%. DD-PBE0's was 7%, r²SCAN's 10% and PBEsol's 19%. HSE06's median error in 16 measured quadrupole couplings' sizes was 8%, and 58 of 71 centres had the point group of their source's model. Signs weren't checked, and many of the measured values were read from abstracts or from others' tables. Another 8 measured centres have no finished calculation.", "known_error": "In tests in HSE06 on a few centres, the largest coupling of the atom with the most spin changed by up to 7% in a cell twice as large (5 centres, in SiC, AlN, Si₃N₄ and HfO₂), by up to 3% with a higher cutoff and finer grids (9 centres), and by under 1% when relaxed further (10). In the first two of those tests, weaker couplings changed by up to 11% and 6%. All of those were at the Γ point. For five more centres in smaller cells of InGaZnO₄, In₂O₃ and ZnO, three of them at a mean-value point, the higher cutoff and finer grids changed none by over 4%. In narrower gaps the spin reaches further, and the errors are larger: for Se⁺ in Si, in PBEsol, 512 sites on a mesh changed the nearest Si's coupling by about 20%, and a weaker one by over a factor of two. Each PAW file was tested on a few small radicals or free ions, against all-electron X2C in PySCF in the same functional, with the coupling's operator by our own code. Each isotope below has VASP's error in a for the worst test with s-like spin, and for the worst with pure p or d spin, whose a comes from polarisation alone, where there was such a test. Those errors are percentages of the all-electron HSE06 value, and a positive one lies on the side away from zero. With p or d spin, much of r²SCAN's and PBEsol's difference from HSE06 in a is this error in the core's treatment, so b and the atoms' spins compare the functionals more fairly. The field gradients weren't tested in that way. Quadrupole couplings of B, Zn, Ga, Ge and In may be somewhat off. Searching 61 defects again, with three times the random moves, found a lower state at 7 of their 183 stable charges (4%).", "definitions": "Couplings are for H = S·A·I, with the state's whole spin S, and include the sign of the isotope's magnetic moment. The isotropic part a is the contact term. The axial part b is half of the dipolar principal value of largest size, so an axial tensor has a + 2b along its axis and a − b across it. At g = 2, 28.0 MHz splits a line by 1 mT. Vzz is the electric field gradient's principal value of largest size, and η is |Vxx − Vyy|/|Vzz|. In the methods other than HSE06, b and Vzz are from the principal values whose axes lie nearest to HSE06's. An atom's spin is the net spin, in electrons, of all the space that is nearer to it than to any other atom, so a vacancy's is shared among its neighbours. The parts by angular momentum are those within its PAW sphere, which misses much of a diffuse orbital and can take in some of a neighbour's. Places are in Å from the defect's middle. They and the axes are in the Cartesian frame of the primitive cell below. A small v is a vacancy.", "structure_in_HSE06": {"in_words": "One B lies 0.61 Å from a 4-fold site of Si, with 3 O at 1.37 Å. One Ge lies on a 4-fold site of Si, with 4 O at 1.72 to 1.77 Å. Those two atoms are 3.72 Å apart.", "atoms_as_element_x_y_z_spin": ["B 1.47 0.25 -1.11 0.00", "Ge -1.47 -0.25 1.11 -0.01", "O 2.50 0.36 -0.22 0.01", "O 0.72 1.36 -1.38 0.00", "O 1.27 -0.88 -1.88 0.01", "O -2.15 -1.72 1.67 0.00", "O -1.37 0.92 2.38 0.02", "O -2.40 0.37 -0.20 0.00", "O 0.18 -0.64 0.59 0.96"]}, "spin_on_all_atoms_by_element": {"HSE06": {"B": 0.0, "Ge": -0.01, "O": 1.01, "Si": 0.0}, "DD-PBE0": {"B": 0.0, "Ge": -0.01, "O": 1.01, "Si": 0.0}, "r²SCAN": {"B": 0.0, "Ge": -0.01, "O": 1.01, "Si": 0.0}, "PBEsol": {"B": 0.0, "Ge": -0.01, "O": 1.01, "Si": 0.0}}, "isotopes": {"⁷³Ge": {"I": "9/2", "γ/2π_MHz/T": -1.49, "Q_barn": -0.19, "natural_abundance_percent": 7.73, "tests_on_radicals": {"with s-like spin": {"all_electron_a_in_HSE06_MHz": -209, "VASP's_error_percent": {"HSE06": -3, "r²SCAN": -4, "PBEsol": 0}}, "with pure p spin": {"all_electron_a_in_HSE06_MHz": -60.2, "VASP's_error_percent": {"HSE06": -12, "r²SCAN": -18, "PBEsol": 1}}, "VASP's_error_in_b_in_HSE06_percent": -1}}, "¹¹B": {"I": "3/2", "γ/2π_MHz/T": 13.663, "Q_barn": 0.04059, "natural_abundance_percent": 80.1, "tests_on_radicals": {"with s-like spin": {"all_electron_a_in_HSE06_MHz": 375, "VASP's_error_percent": {"HSE06": 1, "r²SCAN": 2, "PBEsol": 4}}, "with pure p spin": {"all_electron_a_in_HSE06_MHz": -22.0, "VASP's_error_percent": {"HSE06": 99, "r²SCAN": -81, "PBEsol": 5}}, "VASP's_error_in_b_in_HSE06_percent": 2}}, "¹⁷O": {"I": "5/2", "γ/2π_MHz/T": -5.774, "Q_barn": -0.0256, "natural_abundance_percent": 0.038, "tests_on_radicals": {"with s-like spin": {"all_electron_a_in_HSE06_MHz": -275, "VASP's_error_percent": {"HSE06": 3, "r²SCAN": 15, "PBEsol": 6}}, "with pure p spin": {"all_electron_a_in_HSE06_MHz": -58.8, "VASP's_error_percent": {"HSE06": 5, "r²SCAN": 69, "PBEsol": 19}}, "VASP's_error_in_b_in_HSE06_percent": 2}}, "²⁹Si": {"I": "1/2", "γ/2π_MHz/T": -8.465, "natural_abundance_percent": 4.6832, "tests_on_radicals": {"with s-like spin": {"all_electron_a_in_HSE06_MHz": -416, "VASP's_error_percent": {"HSE06": 1, "r²SCAN": -5, "PBEsol": 2}}, "with pure p spin": {"all_electron_a_in_HSE06_MHz": -145, "VASP's_error_percent": {"HSE06": 3, "r²SCAN": -15, "PBEsol": 8}}, "VASP's_error_in_b_in_HSE06_percent": -1}}}, "about_the_shells": "No symmetry was imposed on the runs. The approximate point group has those of the crystal's operations that keep the nearby atoms within 0.07 Å (0.2 Å in a flexible network, if its bonds match), and the main spins and their couplings within 15%, in HSE06 or on a mesh if one was run. Spins and tensors are averaged over it, since the supercell and its k-point often have less symmetry than the defect. Where they split like nuclei by more than that, the group found is too low. A shell is the nuclei of one element that lie about as far from the defect's middle and whose principal values match within about 5% of the largest, by symmetry or by chance. Its values are their mean, and its place, neighbours and axis are those of one of them. Only the defect's own atoms, those with the most spin and the most strongly coupled are given, and none that lies nearly as close to the defect's image in the next cell. The values are for one frozen structure, whose spin can be gathered on fewer atoms than ESR finds. A real centre that hops or tunnels between like distortions shows their average, and one on another of the host's sites may differ.", "approximate_point_group": "C1", "shells": [{"nucleus": "⁷³Ge", "count": 1, "role": "the defect's own", "place_Å": "-1.47 -0.25 1.11", "from_the_nearest_atom_with_the_most_spin_Å": 1.77, "neighbours": "4 O at 1.72 to 1.77 Å", "spin_on_each_atom": {"HSE06": -0.006, "DD-PBE0": -0.006, "r²SCAN": -0.009, "PBEsol": -0.007}, "spin_in_its_sphere_in_HSE06": {"s": -0.007, "p": -0.014, "d": 0.007}, "isotropic_a_MHz": {"HSE06": 24.1, "DD-PBE0": 25.2, "r²SCAN": 24.5, "PBEsol": 24.2}, "axial_b_MHz": {"HSE06": 0.46, "DD-PBE0": 0.59, "r²SCAN": 0.48, "PBEsol": 0.35}, "principal_values_in_HSE06_MHz": [25.0, 24.0, 23.3], "axis_of_b_in_HSE06": "0.95 -0.10 -0.28", "quadrupole_coupling_eQVzz/h_MHz": {"HSE06": -10.9, "DD-PBE0": -11.4, "r²SCAN": -10.4, "PBEsol": -9.2}, "η_in_HSE06": 0.84}, {"nucleus": "¹¹B", "count": 1, "role": "the defect's own", "place_Å": "1.47 0.25 -1.11", "from_the_nearest_atom_with_the_most_spin_Å": 2.31, "neighbours": "3 O at 1.37 Å", "spin_on_each_atom": {"HSE06": -0.003, "DD-PBE0": -0.003, "r²SCAN": -0.004, "PBEsol": -0.004}, "spin_in_its_sphere_in_HSE06": {"p": -0.001}, "isotropic_a_MHz": {"HSE06": -0.45, "DD-PBE0": -0.17, "r²SCAN": -0.73, "PBEsol": -1.8}, "core's_part_of_a_in_HSE06_MHz": 0.15, "axial_b_MHz": {"HSE06": 1.49, "DD-PBE0": 1.57, "r²SCAN": 1.4, "PBEsol": 1.07}, "principal_values_in_HSE06_MHz": [2.54, -2.17, -1.71], "axis_of_b_in_HSE06": "-0.55 -0.38 0.74", "quadrupole_coupling_eQVzz/h_MHz": {"HSE06": 3.37, "DD-PBE0": 3.52, "r²SCAN": 3.37, "PBEsol": 3.04}, "η_in_HSE06": 0.08}, {"nucleus": "¹⁷O", "count": 1, "role": "the one with the most spin in HSE06", "place_Å": "0.18 -0.64 0.59", "neighbours": "1 Ge at 1.77 Å", "spin_on_each_atom": {"HSE06": 0.957, "DD-PBE0": 0.975, "r²SCAN": 0.929, "PBEsol": 0.839}, "spin_in_its_sphere_in_HSE06": {"s": 0.012, "p": 0.741}, "isotropic_a_MHz": {"HSE06": -37.3, "DD-PBE0": -48.5, "r²SCAN": -93.1}, "core's_part_of_a_in_HSE06_MHz": 117, "axial_b_MHz": {"HSE06": -138, "DD-PBE0": -139, "r²SCAN": -135, "PBEsol": -120}, "principal_values_in_HSE06_MHz": [-313, 102, 98.9], "axis_of_b_in_HSE06": "0.34 0.74 0.58", "quadrupole_coupling_eQVzz/h_MHz": {"HSE06": -14.9, "DD-PBE0": -15.1, "r²SCAN": -14.4, "PBEsol": -12.3}, "η_in_HSE06": 0.78}, {"nucleus": "²⁹Si", "count": 1, "place_Å": "-3.89 0.10 -0.77", "from_the_nearest_atom_with_the_most_spin_Å": 4.35, "neighbours": "4 O at 1.61 to 1.62 Å", "spin_on_each_atom": {"HSE06": 0.0, "DD-PBE0": 0.0, "r²SCAN": 0.0, "PBEsol": 0.0}, "isotropic_a_MHz": {"HSE06": 1.27, "DD-PBE0": 1.24, "r²SCAN": 1.54, "PBEsol": 1.65}, "axial_b_MHz": {"HSE06": -0.15, "DD-PBE0": -0.15, "r²SCAN": -0.14, "PBEsol": -0.14}, "principal_values_in_HSE06_MHz": [1.45, 1.39, 0.97], "axis_of_b_in_HSE06": "0.90 -0.37 0.24"}, {"nucleus": "²⁹Si", "count": 1, "place_Å": "-0.41 2.08 2.96", "from_the_nearest_atom_with_the_most_spin_Å": 3.65, "neighbours": "4 O at 1.61 to 1.62 Å", "spin_on_each_atom": {"HSE06": 0.0, "DD-PBE0": 0.0, "r²SCAN": 0.0, "PBEsol": 0.0}, "isotropic_a_MHz": {"HSE06": 0.97, "DD-PBE0": 0.83, "r²SCAN": 1.35, "PBEsol": 1.75}, "axial_b_MHz": {"HSE06": -0.31, "DD-PBE0": -0.31, "r²SCAN": -0.32, "PBEsol": -0.34}, "principal_values_in_HSE06_MHz": [1.34, 1.22, 0.34], "axis_of_b_in_HSE06": "-0.19 0.74 0.65"}, {"nucleus": "²⁹Si", "count": 1, "place_Å": "-2.99 -2.27 2.93", "from_the_nearest_atom_with_the_most_spin_Å": 4.26, "neighbours": "4 O at 1.61 Å", "spin_on_each_atom": {"HSE06": 0.0, "DD-PBE0": 0.0, "r²SCAN": 0.0, "PBEsol": 0.0}, "isotropic_a_MHz": {"HSE06": -0.31, "DD-PBE0": -0.21, "r²SCAN": -0.35, "PBEsol": -0.05}, "axial_b_MHz": {"HSE06": -0.27, "DD-PBE0": -0.26, "r²SCAN": -0.28, "PBEsol": -0.28}, "principal_values_in_HSE06_MHz": [-0.85, -0.05, -0.02], "axis_of_b_in_HSE06": "0.67 0.43 -0.60"}, {"nucleus": "²⁹Si", "count": 1, "place_Å": "2.09 -2.12 -2.50", "from_the_nearest_atom_with_the_most_spin_Å": 3.92, "neighbours": "4 O at 1.61 to 1.62 Å", "spin_on_each_atom": {"HSE06": 0.0, "DD-PBE0": 0.0, "r²SCAN": 0.0, "PBEsol": 0.0}, "isotropic_a_MHz": {"HSE06": 0.55, "DD-PBE0": 0.42, "r²SCAN": 1.03, "PBEsol": 1.92}, "axial_b_MHz": {"HSE06": -0.24, "DD-PBE0": -0.25, "r²SCAN": -0.24, "PBEsol": -0.26}, "principal_values_in_HSE06_MHz": [0.83, 0.77, 0.06], "axis_of_b_in_HSE06": "-0.51 0.41 0.76"}, {"nucleus": "²⁹Si", "count": 1, "place_Å": "2.07 -2.16 2.87", "from_the_nearest_atom_with_the_most_spin_Å": 3.33, "neighbours": "4 O at 1.61 to 1.62 Å", "spin_on_each_atom": {"HSE06": 0.0, "DD-PBE0": 0.0, "r²SCAN": 0.0, "PBEsol": 0.0}, "isotropic_a_MHz": {"HSE06": 0.08, "DD-PBE0": 0.07, "r²SCAN": 0.15, "PBEsol": 0.23}, "axial_b_MHz": {"HSE06": -0.39, "DD-PBE0": -0.39, "r²SCAN": -0.38, "PBEsol": -0.34}, "principal_values_in_HSE06_MHz": [-0.69, 0.47, 0.46], "axis_of_b_in_HSE06": "0.56 -0.48 0.67"}], "agreement_between_methods": {"about": "Each is against HSE06. The overlap is 1 − Σ|s − s′|/Σ(|s| + |s′|) over all atoms, and is 1 where their spins are the same. The counts and the mean are over the shells above that have a principal value of 5 MHz or more in HSE06, and the mean is of the changes' sizes, in the principal value whose axis lies nearest to that of HSE06's largest.", "DD-PBE0": {"overlap_of_the_atoms'_spins": 0.98, "shells_with_the_same_sign_of_a": "2 of 2", "same_strongest_shell": true, "mean_change_in_the_largest_principal_value_percent": 5}, "r²SCAN": {"overlap_of_the_atoms'_spins": 0.97, "shells_with_the_same_sign_of_a": "2 of 2", "same_strongest_shell": true, "mean_change_in_the_largest_principal_value_percent": 9}, "PBEsol": {"overlap_of_the_atoms'_spins": 0.88, "shells_with_the_same_sign_of_a": "2 of 2", "same_strongest_shell": true, "mean_change_in_the_largest_principal_value_percent": 9}}, "host_crystal": {"space_group": "P3_221", "primitive_cell_Å": ["4.9192 0.0000 0.0000", "-2.4596 4.2602 0.0000", "0.0000 0.0000 5.4160"], "supercell_matrix": [[-2, 1, 0], [-2, -3, 0], [2, 1, 2]], "nearest_image_Å": 13}, "run_times": ["a rough start in PBEsol or PBEsol+U, an HSE06 relaxation, and the couplings in HSE06 and then in the three other methods, in VASP (144 atoms): 4,409 s on 16 vCPUs (AMD EPYC)."]}